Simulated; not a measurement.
{"formula": "Ga7BN8", "space_group": "Cm", "property": "point defect", "of": {"defect": "C on N's site", "site": ["N", "4b", 0.0777, 0.2775, 0.5267]}, "method": {"name": "HSE06 supercell at one k-point, with the atoms relaxed from where r²SCAN left them after a search in PBEsol, and corrected for its size, with r²SCAN's changes of energy in a larger supercell of 128 atoms", "program": "VASP 6.6.1, with our DFT code for the band gap and the permittivities, and pydefect 0.10.1 for the correction", "known_error": "Only two deep acceptors' levels were checked, which were 0.06 and 0.13 eV deeper than measured; those tests had no larger supercell and no relaxation in the hybrid."}, "notes": ["Only the nearest neighbours are listed, so longer bonds may be left out. An element's sites are numbered in the order in which the structure lists them.", "The remaining notes are on the crystal's structure and ground state.", "The gap in r²SCAN is typically 20 to 30% too narrow, by our tests."], "caution": "Some of these results are doubtful; see the notes after them.", "values": {"host_band_gap_eV": 3.43, "stable_charges": null, "transition_levels": [{"charges": "+3/0", "above_valence_band_eV": null, "below_conduction_band_eV": null}, {"charges": "0/-1", "above_valence_band_eV": 1.1, "below_conduction_band_eV": 2.33}], "capture_of_a_carrier": {"charge_before": 0, "captures": "electron", "zero_phonon_line_eV": 2.33, "relaxation_energy_eV": 0.67, "mean_phonon_energy_meV": 70, "huang_rhys_factor": 9.6, "classical_barrier_to_nonradiative_capture_eV": 1.02, "emission_peak_if_radiative_eV": 1.66, "emission_width_at_300_K_eV": 0.54}}, "structure": {"cell": {"a": 10.127, "b": 6.215, "c": 7.377, "beta": 133.1}, "sites": [["Ga", "2a", 0, 0, 0], ["Ga", "2a", 0.0972, 0, 0.6761], ["Ga", "2a", 0.5184, 0, 0.0025], ["Ga", "4b", 0.2661, 0.2506, 0.5136], ["Ga", "4b", 0.3446, 0.2446, 0.1737], ["B", "2a", 0.5934, 0, 0.6744], ["N", "2a", 0.3287, 0, 0.0038], ["N", "2a", 0.4301, 0, 0.6711], ["N", "2a", 0.792, 0, 0.9683], ["N", "2a", 0.9101, 0, 0.6752], ["N", "4b", 0.0777, 0.2775, 0.5267], ["N", "4b", 0.1548, 0.2452, 0.1754]], "relaxed_in": "r²SCAN", "starting_structure": "an ordered model of a disordered alloy, made by putting other elements into a structure from the Materials Project or the Crystallography Open Database and relaxing it with the learned potential PET-OMat"}, "ground_state": {"method": "r²SCAN", "program": "our DFT code", "energy_above_hull_meV_per_atom": 136, "magnetic_order": "none"}, "notes_on_the_results": {"notes": ["Charges from +3 to −1 were calculated, in a supercell of 64 atoms whose images lie 9.6 Å apart. There, at one mean-value k-point, away from Γ, VASP relaxed 118 defect structures with PBEsol, and then, with r²SCAN, the best at each charge that the defect held. A relaxation stops, often at its first step in the second functional, once it is predicted to gain under 4 meV more in the first or 8 meV in the second, and that gain is counted. One that runs out of steps may have up to 50 meV left. The size correction (after Kumagai and Oba) uses a static permittivity of 10.2 to 10.7 by axis. Each of three sites of N had its own search through the charges. The numbers here are for the site N5, on which the defect costs least in r²SCAN, to within 0.05 eV, at a charge of 0. Of the six sites that N has, only three were calculated.", "VASP then relaxed the perfect cell and six of the defect's structures in HSE06, on the same lattice. The perfect cell's atoms moved by up to 0.01 Å, which gained 0.00 eV, and the defect's structures were given the same moves beforehand. The valence-band top is the perfect cell's highest level, moved by r²SCAN's step from its k-point to the true top. The gap of 3.43 eV is HSE06's by our DFT code on r²SCAN's structure, plus the 0.03 eV by which relaxing widened it at the cell's k-point.", "The study in r²SCAN has these doubts. The closed shell at a charge of +1 came out unstable beside a stable open one, from whose structure it wasn't started. So a lower form or spin of it may have been missed, and its energy and levels aren't settled. The hybrid started only from its structures, so a level beside a charge of +1 isn't settled here either.", "With r²SCAN, VASP also relaxed the states that are stable or nearly so in a larger supercell, of 128 atoms whose images lie 11.9 Å apart, and corrected them likewise. That changed their energies by +0.30 eV at +3, +0.29 eV at +2, +0.21 eV at +1, 0.00 eV at 0 and 0.00 eV at −1. HSE06 wasn't run in that cell, and its energies at those charges are given the same changes.", "As the Fermi level rises through the gap, the defect's charge seems to go from +3 to 0, then −1. (+3/0) isn't settled, and came out 0.60 eV above the valence-band top and 2.83 eV below the conduction-band bottom. It takes more than one electron at once (negative U), and there the charge +2 lies 0.84 eV higher and +1 lies 0.41 eV higher. (0/−1) lies 1.10 eV above the valence-band top and 2.33 eV below the conduction-band bottom.", "Counting from the valence-band top, the study from r²SCAN's energies, in HSE06's gap of 3.40 eV on r²SCAN's structure, has (+3/0) at 0.47 eV; (0/−1) at 1.20 eV. Not all of that study's levels are settled.", "At a charge of −1, it has 1 B at 1.68 Å and 3 Ga at 1.96 Å, where N had 1 B at 1.70 Å and 3 Ga at 1.99 Å. At a charge of 0, with one unpaired electron and 43% of the atoms' spin on one C, it has 1 B at 1.70 Å and 3 Ga at 2.01 to 2.11 Å, where N had 1 B at 1.70 Å and 3 Ga at 1.99 Å. At a charge of +3, it has 1 N at 1.18 Å and 1 B at 1.57 Å, where N had 1 B at 1.70 Å and 3 Ga at 1.99 Å (of which 3 Ga are now 2.66 to 2.73 Å away), and lies 0.5 Å off the site, and one N atom has moved 3.0 Å towards the defect's site.", "At a charge of +1 it can rearrange, but the best such structure that was found misses being stable by 0.41 eV where it comes nearest: it has 3 Ga at 1.95 Å, where N had 1 B at 1.70 Å and 3 Ga at 1.99 Å (of which 1 B is now 2.85 Å away), and lies 0.6 Å off the site.", "The defect's own relaxation in HSE06 gained 0.02 eV at +3, 0.02 eV at +2, 0.04 eV at +1, 0.02 eV at 0 and 0.01 eV at −1.", "At a charge of 0 the defect can capture an electron from the conduction-band bottom, which frees 2.33 eV. The atoms then move, by 1.5 amu^½ Å in mass-weighted distance, and give 0.67 eV to phonons, so the emission peaks at 1.66 eV. Of that relaxation, 0.19 eV is the correction for the cell's size, mostly for the ions' polarisation beyond it. The motion and its forces are only those within the cell. By the forces that set off that motion, the phonons' mean energy is 70 meV, and so the Huang–Rhys factor is 9.6. That makes the band 0.51 eV wide at half its height in the cold, and 0.54 eV at 300 K. The two states' parabolas cross 1.0 eV up, which is the classical barrier to capture without light. Any error in HSE06's gap passes into these energies. Stiff modes rule the phonons' mean energy, so the Huang–Rhys factor is a lower bound. In our one test, HSE06 put the emission of C in GaN 0.6 eV too low.", "The levels on the other sites are only for information, and are from r²SCAN's energies in the first supercell, counted from HSE06's valence-band top. On N2 it costs 0.27 eV more in mid-gap, and has (+3/0) at 0.70 eV; (0/−1) at 1.26 eV. On N6 it costs 0.50 eV more in mid-gap, and has (+3/0) at 0.88 eV; (0/−1) at 1.13 eV.", "HSE06 often makes so wide a gap too narrow, by a few tenths of an eV or, in the widest, by over 2 eV, so levels may lie further from one edge or both than is given, and one just inside the true gap may be missed."]}, "run_times": {"this_property": ["Our DFT code, r²SCAN single point (16 atoms, 63 k-points): 9 s on 4 vCPUs (AMD EPYC 9R45).", "Our DFT code, HSE06 single point with band energies (16 atoms, 63 k-points, bands at 2 k-points): 90 s on 16 vCPUs (AMD EPYC).", "Our DFT code, r²SCAN single point with band energies (16 atoms, 108 k-points, bands at 4 k-points): 35 s on 4 vCPUs (Intel Xeon).", "Our DFT code, r²SCAN DFPT Γ-point phonons, permittivity and Born charges with their ground state (16 atoms, 100 k-points, further k-points of its own for the field's response): 64 s on 16 vCPUs (AMD EPYC).", "pydefect, finite-size charge corrections, 142 runs: 2 to 6 s each on 4 vCPUs, summing to 5.7 min.", "Its runs, timed or not, include those on the perfect crystal, and the semilocal search for the defect's structures."]}}